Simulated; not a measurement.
{"formula": "Sc3Mn2RhSi3", "space_group": "Amm2", "property": "Bader charges", "method": {"name": "r²SCAN, with Bader's analysis of the density", "program": "our DFT code", "known_error": "In our tests on over 100 crystals, our DFT code's and VASP's mean charges of an element differed by 0.01 e in the median, and by about 0.3 e at most, in perchlorates, where our DFT code's match a calculation with all the electrons."}, "notes": ["Sites are numbered by element in the order of the structure's list, and are given only where an element's atoms differ by 0.05 e or more.", "A range is over the atoms of one site, which the magnetic order or its distortion makes unlike.", "A Bader charge is not an oxidation state: in a salt it's usually smaller, and in an alloy it also counts how the atoms share the space.", "Our own script averages the atoms' charges, and gives any maximum of the density on a bond between two like atoms of a non-metal or metalloid to those atoms.", "Electrons between the atoms, as in an electride, count as an atom's unless the density has a maximum there.", "The remaining notes are on the crystal's structure and ground state.", "r²SCAN can give a metal moments that are too large, or that the real one lacks, and can choose the wrong order."], "caution": "The crystal's structure or ground state is in some doubt; see the notes after the results.", "values": {"mean_charges_e": {"Sc": 1.55, "Mn": 0.22, "Rh": -1.23, "Si": -1.28}, "charges_of_unlike_sites_e": {"Si1": {"from": -0.95, "to": -0.9}, "Si2": -1.46}, "mean_basin_volumes_Å3": {"Sc": 11.0, "Mn": 14.6, "Rh": 20.5, "Si": 21.4}}, "structure": {"cell": {"a": 3.97, "b": 11.423, "c": 6.481}, "sites": [["Sc", "2a", 0, 0, 0], ["Sc", "4d", 0, 0.2117, 0.3531], ["Mn", "4e", 0.5, 0.1183, 0.6822], ["Rh", "2b", 0.5, 0, 0.3203], ["Si", "2a", 0, 0, 0.5537], ["Si", "4e", 0.5, 0.1649, 0.0676]], "relaxed_in": "r²SCAN", "starting_structure": "a calculated one from the Open Quantum Materials Database"}, "ground_state": {"method": "r²SCAN", "program": "our DFT code", "energy_above_hull_meV_per_atom": 3, "magnetic_order": "antiferromagnetic"}, "notes_on_the_results": {"notes": ["The remaining notes are on the crystal's structure and ground state.", "In its magnetic order, a distortion shifts atoms by up to 0.02 Å, which is averaged out in the structure that is given."]}, "run_times": {"this_property": ["Our DFT code, r²SCAN single point with Bader charges (36 atoms, 162 k-points, spin-polarised): 2.6 min on 16 vCPUs (AMD EPYC)."]}}